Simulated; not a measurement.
{"formula": "SrF2", "space_group": "Fm-3m", "property": "the elastic constants, and the bulk, shear and Young's moduli", "method": {"name": "small strains, starting from the crystal as relaxed in r²SCAN+rVV10", "program": "our DFT code", "run_in": "r²SCAN+rVV10", "as_run": ["Our DFT code strained the relaxed crystal, in r²SCAN+rVV10."], "in_general": "The cell is strained slightly along each independent direction, its atoms are relaxed, and the elastic constants are read from the stresses, in the ground state's own method and magnetic order. The moduli are Hill's means for a dense polycrystal at 0 K. They say how a perfect crystal gives at first, and nothing of when it yields or breaks. Our DFT code, VASP or ABINIT gives the forces and stresses, and our own scripts fit the constants to them. Outside our DFT code they also relax the atoms, and they correct VASP's stress for its cutoff."}, "notes": ["Our DFT code strained the relaxed crystal, in r²SCAN+rVV10."], "values": {"bulk_modulus_in_GPa": 77, "shear_modulus_in_GPa": 36, "Young's_modulus_in_GPa": 94}, "structure": {"cell": {"a": 5.765}, "sites": [["Sr", "4a", 0, 0, 0], ["F", "8c", 0.25, 0.25, 0.25]], "relaxed_in": "r²SCAN+rVV10", "starting_structure": "a measured one from the Crystallography Open Database"}, "notes_on_the_results": {"notes": ["Elastic constants in GPa (atoms relaxed under strains of about 1%): C₁₁ = 131, C₁₂ = 50.8, C₄₄ = 33.8.", "A polycrystal, by Hill's mean: bulk modulus 77.5 GPa, shear modulus 36.1 GPa, Young's modulus 93.8 GPa, Poisson's ratio 0.30."]}, "run_times": {"this_calculation": ["Our DFT code, r²SCAN+rVV10 relaxation in a fixed cell for the elastic constants, 2 runs (3 atoms, 7×7×7 k-mesh, 3 steps): 7 to 10 s each on 4 vCPUs (Intel Xeon)."]}}